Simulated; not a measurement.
{"formula": "Tl3BiSc2Te6", "space_group": "C2/m", "property": "orbital make-up of the electronic states", "method": {"name": "r²SCAN+rVV10, with Löwdin's projections of the states", "program": "our DFT code", "known_error": "In our tests on 61 crystals, our DFT code and VASP agreed within 0.05 eV on a centre and 1 point on a share nine times in ten, but another choice of orbitals often changes a share by 10 to 60% of itself, and typically moves a centre by 0.1 eV, or by 0.3 for an early metal's d and 0.7 for a metal's p."}, "notes": ["Our DFT code projects the states on free atoms' orbitals, made orthogonal by Löwdin's method, and our own script averages over energy, so counts and shares are approximate.", "A shell's centre is the mean energy of the middle 80% of its filled states, over all its element's atoms, and its marks are the means around their 10% and 90% points. Its count includes its share of the bonds, so a formally empty shell has one too.", "Energies are from the valence-band top, and states are counted down to −17 eV. A shell may have gaps between its marks, so its centre is a mean and needn't be a level. Weight in a distant band can pull a mark far out, and the centre too.", "The shares of the highest filled and the lowest empty state are means over any states that are degenerate with them. Those within 0.3 eV can differ, since a flatter band nearby can outweigh that state.", "The rest of the states lies in shells that aren't named, such as most elements' outer s, or in no orbital, as between the atoms. Most metals' empty p shells aren't projected on, so their neighbours' counts and shares take in part of that weight.", "The d shell of Sc is wide enough to take in part of the neighbours' states, so its weight in the filled states can be too high.", "These states are calculated without spin–orbit coupling, which would split Bi 6p, Te 5p and Tl 6p, and could mix or swap the make-up of the band edges.", "The remaining notes are on the crystal's structure and ground state.", "Without spin–orbit coupling, the gap in r²SCAN+rVV10 of a compound of Pb, Bi or Po can be far wider than the real one, as it is in PbTe and Bi₂Te₃.", "With spin–orbit coupling a gap in r²SCAN+rVV10 is usually too narrow, so it needn't be nearer the real one than the gap without."], "values": {"filled_shells": {"Tl 6s": {"electrons_per_atom": 1.9, "centre_eV": -5.7, "lower_mark_eV": -7.0, "upper_mark_eV": -1.9}, "Tl 6p": {"electrons_per_atom": 1.1, "centre_eV": null, "lower_mark_eV": null, "upper_mark_eV": -2.0}, "Bi 6s": {"electrons_per_atom": 2.0, "centre_eV": -11.62, "lower_mark_eV": -13.3, "upper_mark_eV": -5.3}, "Bi 6p": {"electrons_per_atom": 2.5, "centre_eV": null, "lower_mark_eV": null, "upper_mark_eV": -2.7}, "Sc 3d": {"electrons_per_atom": 1.6, "centre_eV": -2.8, "lower_mark_eV": null, "upper_mark_eV": -1.6}, "Te 5s": {"electrons_per_atom": 1.8, "centre_eV": -11.48, "lower_mark_eV": -12.6, "upper_mark_eV": -9.2}, "Te 5p": {"electrons_per_atom": 4.5, "centre_eV": -2.95, "lower_mark_eV": -5.2, "upper_mark_eV": -1.5}}, "shares_within_0.3_eV_of_the_valence_band_top_percent": {"Te 5p": 69, "Tl 6s": 21, "Sc 3d": 3, "Bi 6p": 2, "Tl 6p": 2, "Te 5s": 1, "the rest": 1}, "shares_within_0.3_eV_of_the_conduction_band_bottom_percent": {"Sc 3d": 30, "Tl 6p": 29, "Bi 6p": 24, "Te 5s": 6, "Te 5p": 5, "the rest": 4}, "shares_of_the_highest_filled_state_percent": {"Te 5p": 73, "Tl 6s": 22, "Bi 6p": 3, "Te 5s": 1, "the rest": 1}, "shares_of_the_lowest_empty_state_percent": {"Tl 6p": 40, "Bi 6p": 26, "Sc 3d": 16, "Te 5s": 10, "Te 5p": 4, "the rest": 3}}, "structure": {"cell": {"a": 7.511, "b": 13.003, "c": 8.353, "beta": 107.42}, "sites": [["Tl", "2a", 0, 0, 0], ["Tl", "4g", 0, 0.3395, 0], ["Bi", "2d", 0, 0.5, 0.5], ["Sc", "4h", 0, 0.1679, 0.5], ["Te", "4i", 0.2187, 0, 0.707], ["Te", "8j", 0.2453, 0.3252, 0.7111]], "relaxed_in": "r²SCAN+rVV10", "starting_structure": "a calculated one from the Alexandria database"}, "ground_state": {"method": "r²SCAN+rVV10", "program": "our DFT code", "energy_above_hull_meV_per_atom": 6, "magnetic_order": "none"}, "notes_on_the_results": {"notes": ["Part of Tl 6p lies far down, among the s bands, which pull its lower mark down to −11.8 eV, and can pull its centre too, which comes out at −4.98 eV, so neither is given as a value.", "Part of Bi 6p lies far down, among the s bands, which pull its lower mark down to −10.3 eV, and can pull its centre too, which comes out at −4.58 eV, so neither is given as a value.", "Part of Sc 3d lies far down, among the s bands, which pull its lower mark down to −7.4 eV, so that isn't given as a value.", "The remaining notes are on the crystal's structure and ground state.", "Spin–orbit coupling takes the ground state's density of states at the Fermi level from 0.00 to 0.04 per eV per atom."]}, "run_times": {"this_property": ["Our DFT code, r²SCAN+rVV10 single point with density of states (12 atoms, 100 k-points, 567-point k-mesh for the density of states): 66 s on 16 vCPUs (Intel Xeon)."]}}